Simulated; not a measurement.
{"formula": "CaAsP", "space_group": "C2", "property": "effective masses", "method": {"name": "r²SCAN without spin–orbit coupling or phonons, as the bare bands' conductivity masses, averaged over each edge's carriers at 300 K", "program": "The DFT code and BoltzTraP2 26.3.1", "known_error": "In our tests against HSE06 with spin–orbit coupling, r²SCAN's mean masses were 8% off for the electrons of 12 semiconductors and 13% off for the holes of nine, which were mostly too light."}, "notes": ["A carrier's mass is the harmonic mean over directions.", "The distance to the next band is the least at one k-point, among the states within 0.1 eV of the edge.", "Coordinates of k are in the reciprocal axes of the conventional cell."], "values": {"electron_mass_mₑ": 0.55, "electron_masses_by_direction_mₑ": {"along b": 0.38, "at 3° from the normal to the ab plane": 0.54, "at 3° from a": 1.1}, "electron_density_of_states_mass_mₑ": 1.9, "effective_density_of_conduction_states_at_300_K_per_cm3": 6.4e+19, "conduction_bottom_at": "near k = (0.17, 0, 0.12)", "distance_to_the_next_conduction_band_eV": 0.28, "hole_mass_mₑ": 0.49, "hole_masses_by_direction_mₑ": {"at 8° from the normal to the bc plane": 0.3, "at 8° from c": 0.45, "along b": 1.9}, "hole_density_of_states_mass_mₑ": 1.3, "effective_density_of_valence_states_at_300_K_per_cm3": 3.6e+19, "valence_top_at": "near k = (0.53, 0.02, −0.17)", "distance_to_the_next_valence_band_eV": 0.99}, "structure": {"cell": {"a": 5.519, "b": 9.567, "c": 5.728, "beta": 114.66}, "sites": [["Ca", "2a", 0, 0, 0], ["Ca", "2b", 0, 0.265, 0.5], ["As", "4c", 0.0989, 0.5262, 0.2354], ["P", "4c", 0.0879, 0.7419, 0.7132]], "relaxed_in": "r²SCAN", "starting_structure": "a calculated one from the Alexandria database"}, "ground_state": {"method": "r²SCAN", "program": "dft", "energy_above_hull_meV_per_atom": 60, "magnetic_order": "none"}, "notes_on_the_results": {"notes": ["The remaining notes are on the crystal's structure and ground state.", "At its size, the gap in r²SCAN is typically 20 to 40% too narrow, by our tests, and can be under half the real one."]}, "run_times": {"this_property": ["r²SCAN single point with band energies, 2 runs (6 atoms, 180 k-points): 12 s (bands at 2 k-points) and 22 s (bands at 109 k-points) on 4 vCPUs (AMD EPYC).", "r²SCAN single point with band energies, 4 runs (6 atoms, 180 k-points): from 10 s (bands at 320 k-points) to 16 s (bands at 283 k-points) on 16 vCPUs (AMD EPYC), summing to 52 s.", "BoltzTraP2, band interpolation and Boltzmann transport (6 atoms, 3 bands, 612 irreducible k-points): 8 s on 4 vCPUs (AMD EPYC).", "Together these used 17 vCPU-minutes."]}}